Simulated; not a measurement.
{"material": "amorphous Co₅₅Fe₂₁Zr₁₄B₁₀", "nominal_atomic_percent": {"B": 10.0, "Co": 55.0, "Fe": 21.0, "Zr": 14.0}, "how_its_cells_were_made": "The learned potential PET-OMat-S 1.0 cooled 4 melts of about 100 atoms (starting temperature 3200 to 3500 K) at 89 to 96 K/ps, with its pressure corrected to DFT's, to 45% of their starting temperature, and then to 300 K in a few ps. VASP, in r²SCAN at one k-point, with collinear spin from a ferromagnetic start, then relaxed each glass's atoms and volume at 0 K. So fast a quench leaves more disorder than a real glass has, and the composition may really crystallise or unmix.", "cell": "Number 3 of 4. One cell's values scatter about the glass's.", "atoms_in_the_cell": {"B": 10, "Co": 54, "Fe": 21, "Zr": 14}, "structure": {"method": "A learned potential's quench, relaxed in r²SCAN by VASP.", "cubic_cell_side_angstrom": 10.631, "positions_angstrom": {"B": [[3.48, 6.18, 6.85], [6.46, 1.85, 6.48], [8.04, 9.91, 3.11], [0.78, 5.14, 7.02], [7.85, 4.82, 3.02], [1.88, 5.63, 9.82], [1.56, 4.26, 5.76], [4.87, 1.86, 3.33], [4.97, 5.27, 4.03], [7.02, 9.92, 4.55]], "Co": [[1.91, 6.63, 1.22], [0.45, 7.13, 10.04], [6.15, 3.74, 0.28], [1.14, 8.87, 6.76], [4.68, 2.7, 7.12], [1.92, 1.1, 10.35], [9.56, 0.5, 2.46], [10.29, 0.33, 0.23], [1.86, 6.52, 5.68], [7.97, 4.85, 1.11], [0.71, 0.76, 6.05], [4.95, 9.3, 5.54], [4.36, 7.25, 0.99], [8.25, 4.14, 9.38], [4.18, 3.75, 3.01], [1.0, 9.88, 4.19], [3.66, 8.16, 7.19], [6.77, 6.12, 4.12], [7.57, 8.69, 9.05], [3.51, 4.73, 5.29], [0.24, 4.84, 8.91], [6.32, 8.53, 0.56], [1.07, 6.87, 3.37], [7.18, 3.59, 7.11], [9.53, 9.74, 7.17], [6.21, 6.16, 10.32], [2.85, 1.97, 2.13], [0.59, 1.52, 3.67], [4.19, 2.13, 9.69], [2.85, 7.71, 9.92], [9.32, 10.03, 4.84], [0.52, 0.33, 8.46], [1.37, 9.31, 0.01], [2.69, 8.41, 4.61], [4.19, 6.12, 8.8], [1.85, 3.32, 9.82], [10.5, 5.42, 5.18], [1.87, 6.65, 8.05], [9.43, 3.4, 2.85], [6.3, 0.16, 10.37], [8.44, 6.32, 5.71], [0.5, 2.31, 1.39], [2.57, 8.62, 2.28], [1.42, 0.09, 1.93], [10.49, 3.09, 5.15], [6.63, 3.29, 2.74], [4.44, 7.01, 5.16], [5.66, 5.53, 2.04], [3.46, 6.31, 3.07], [10.34, 7.89, 5.0], [9.37, 6.03, 3.3], [9.34, 4.47, 7.17], [7.31, 0.06, 6.48], [8.2, 8.1, 3.95]], "Fe": [[8.18, 9.76, 0.9], [9.89, 9.06, 9.54], [2.59, 9.73, 8.66], [6.75, 2.1, 8.89], [8.68, 6.89, 10.31], [2.85, 4.27, 7.79], [2.61, 1.54, 7.93], [5.17, 8.23, 9.19], [7.61, 7.03, 1.91], [6.33, 0.37, 2.44], [5.66, 3.23, 4.95], [8.42, 0.31, 9.19], [3.51, 0.0, 3.44], [5.34, 0.8, 5.01], [7.45, 6.1, 8.35], [2.9, 10.31, 6.1], [8.23, 4.16, 4.98], [5.44, 4.16, 8.85], [0.81, 2.94, 7.35], [5.11, 2.0, 1.23], [10.32, 2.48, 9.57]], "Zr": [[5.15, 0.07, 7.92], [3.63, 4.59, 0.53], [10.49, 4.92, 0.79], [3.95, 10.16, 0.58], [10.23, 8.41, 1.96], [2.86, 2.24, 5.13], [5.46, 8.46, 3.16], [7.06, 8.25, 6.42], [9.92, 7.1, 7.64], [7.95, 1.6, 4.25], [5.77, 5.43, 6.48], [1.57, 4.3, 3.26], [9.07, 1.81, 7.09], [8.2, 2.11, 0.84]]}}, "density": {"method": "The volume that VASP's r²SCAN gave after the learned potential's quench.", "known_error": "Against 31 measured amorphous metals it was 3% high on average, and its root-mean-square error in a change was 9%.", "g_per_cm3": 7.93}}